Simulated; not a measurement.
{"formula": "Ag2HgF6", "space_group": "P-1", "property": "relaxed structure and formation energy", "method": {"name": "r²SCAN+rVV10", "program": "dft", "known_error": "On crystals of molecules or chains in our tests, it missed measured formation enthalpies by 0.07 eV per atom and volumes by 3% on average; but in 131 F-rich crystals, r²SCAN+rVV10, mostly without a U, made every volume smaller than the measured one, by 6% on average. Its competing phases and elements may have used any of our builds. Put on one zero, their energies agreed within 0.13 meV per atom in nine of ten, but about one magnetic run in fifty ended in another state."}, "notes": ["The values with spin–orbit coupling rest on a further run, with no atom moved and the spins started along c. All the others leave it out.", "The hull is built from a list of measured and predicted phases of these elements, in the same method. Most of those were relaxed by a learned potential and then loosely by DFT, which in a few left the potential's cell as it was.", "In our tests the cohesive energies of 22 transition metals missed by 0.4 eV per atom on average, and a compound carries its elements' errors in proportion.", "A label such as F1 counts that element's sites, in the structure's order.", "The formation energy is relative to fcc Ag, solid Hg and F₂ molecules.", "Our list of phases has no other structure of this formula, so none was compared.", "Its gap is called direct or indirect in the zone of the magnetic cell, which is twice as large as the crystal's primitive cell and folds its bands.", "Without a U, the gap in r²SCAN+rVV10 of a compound with moments on an open d shell can be several times too narrow.", "r²SCAN+rVV10 can choose the wrong magnetic order, or give one to a crystal that really has none."], "structure": {"cell": {"a": 4.119, "b": 5.575, "c": 6.473, "alpha": 111.64, "beta": 106.82, "gamma": 95.2}, "sites": [["Ag", "2i", 0.382, 0.2892, 0.6735], ["Hg", "1a", 0, 0, 0], ["F", "2i", 0.129, 0.7834, 0.3335], ["F", "2i", 0.2189, 0.31, 0.3456], ["F", "2i", 0.4724, 0.7551, 0.0104]], "relaxed_in": "r²SCAN+rVV10", "before_relaxation": {"source": "a calculated one from the Alexandria database", "space_group": "C2/m", "cell": {"a": 13.091, "b": 4.182, "c": 5.783, "beta": 98.76}, "sites": [["Ag", "4i", 0.2927, 0, 0.2478], ["Hg", "2a", 0, 0, 0], ["F", "4i", 0.1345, 0, 0.2764], ["F", "4i", 0.208, 0, 0.7742], ["F", "4i", 0.4453, 0, 0.1862]]}}, "values": {"formation_energy_eV_per_atom": -1.4, "energy_above_hull_meV_per_atom": 51, "cohesive_energy_eV_per_atom": 2.78, "band_gap_eV": 0.86, "gap_is_direct": false, "least_direct_gap_eV": 0.94, "density_g_per_cm3": 6.83, "volume_Å3_per_atom": 14.33, "magnetic_order": "antiferromagnetic", "kind_of_order_is_decided_in_this_method": true, "net_moment_μB_per_formula_unit": 0.0, "formation_energy_with_spin_orbit_eV_per_atom": -1.395, "band_gap_with_spin_orbit_eV": 0.82, "dimensions_of_bonding": 1, "is_polar": false, "nearest_neighbours_Å": {"Ag–F": 2.07, "Hg–F": 2.12}, "neighbours": {"Ag": "7 F (4 at 2.07 to 2.10 and 3 at 2.61 to 2.73 Å)", "Hg": "8 F (2 at 2.12 and 6 at 2.48 to 2.79 Å, the nearest two 180° apart)", "F1": "3 Ag (1 at 2.09, 1 at 2.10 and 1 at 2.73 Å, the nearest two 159° apart) and 1 Hg at 2.79 Å", "F2": "2 Ag at 2.08 and 2.71 Å and 1 Hg at 2.12 Å", "F3": "2 Ag at 2.07 and 2.61 Å and 2 Hg at 2.48 and 2.49 Å"}, "shortest_distances_of_other_pairs_Å": {"Ag–Ag": 3.59, "Ag–Hg": 3.68}, "lowest_mixture_of_other_formulas": [{"formula": "AgHgF4", "space_group": "I4/mcm", "share_of_atoms": 0.667, "formation_energy_eV_per_atom": -1.505, "structure_is_from": "Alexandria"}, {"formula": "AgF2", "space_group": "Pbca", "share_of_atoms": 0.333, "formation_energy_eV_per_atom": -1.343, "structure_is_from": "the Materials Project"}], "energy_above_that_mixture_meV_per_atom": 51}, "notes_on_the_results": {"notes": ["DFT reaches this structure both by itself and after a learned potential has taken the relaxation's first steps. No distortion of lower symmetry was looked for, except any that an order of spins or orbitals brings, so the crystal may be unstable against one.", "The crystal's relaxation began in space group C2/m with 9 atoms in the primitive cell, and didn't keep that symmetry.", "Through its 7 F, Ag shares edges with 4 Ag and 4 Hg, and corners with 2 Ag and 1 Hg. Through its 8 F, Hg shares edges with 8 Ag and 2 Hg, and corners with 2 Ag.", "The strongest bonds, judged by their lengths, form chains, and the shortest contact between those is Hg–F at 2.48 Å."]}, "run_times": {"relaxation_and_ground_state": ["The learned potential PET-MAD, first guess at the structure, which DFT may not use (9 atoms): 10 s on 4 vCPUs (Intel Xeon).", "r²SCAN+rVV10 single point, 18 runs (9 atoms): from 11 s (192 k-points, light settings) to 34 s (135 k-points, spin-polarised, light settings) on 4 vCPUs (Intel Xeon), summing to 6.0 min.", "r²SCAN+rVV10 single point, 26 runs: from 6 s (18 atoms, 64 k-points, spin-polarised, light settings) to 2.0 min (18 atoms, 240 k-points, spin-polarised) on 16 vCPUs (Intel Xeon), summing to 7.8 min.", "r²SCAN+rVV10 relaxation, 18 runs: from 7 s (9 atoms, 160 k-points, spin-polarised, 2 steps) to 63 s (18 atoms, 96 k-points, spin-polarised, 11 steps) on 16 vCPUs (Intel Xeon), summing to 9.3 min.", "r²SCAN+rVV10 single point with band energies, 4 runs (18 atoms, spin-polarised): from 25 s (48 k-points, bands at 16 k-points) to 3.0 min (240 k-points, bands at 276 k-points) on 16 vCPUs (Intel Xeon), summing to 6.6 min.", "r²SCAN+rVV10+SOC single point with band energies (18 atoms, 48 k-points, bands at 16 k-points): 59 s on 16 vCPUs (Intel Xeon).", "Together these used 7.0 vCPU-hours."]}}